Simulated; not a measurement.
{"formula": "Nb5Te4", "space_group": "I4/m", "property": "core-level binding energy in X-ray photoemission", "of": {"line": "Te 3d5/2"}, "method": {"name": "HSE06 without the valence electrons' spin–orbit coupling, with a core electron lifted to the Fermi level on one atom in a supercell of 27 atoms, and the valence electrons relaxed (ΔSCF)", "program": "dft", "known_error": "In our tests without moments, this calculation in HSE06 put 15 measured lines of elements past Ti too low by 0.4 to 2.8 eV, so only differences between one element's crystals should be set against measurements."}, "notes": ["The energies are the calculation's own, with no measured line to set their scale. In the supercell, the DFT code's search for a lower state of the electrons was off. Satellites, vibrations and surfaces are left out.", "The remaining notes are on the crystal's structure and ground state.", "A real form can lie above another if it is made at high pressure or temperature. DFT can also misrank two forms, as r²SCAN puts rutile above anatase, and hcp Co above bcc."], "values": {"binding_energy_from_the_fermi_level_eV": 570.64, "counted_from": "the Fermi level"}, "structure": {"cell": {"a": 10.377, "c": 3.709}, "sites": [["Nb", "2a", 0, 0, 0], ["Nb", "8h", 0.3131, 0.382, 0], ["Te", "8h", 0.0624, 0.2844, 0]], "relaxed_in": "r²SCAN", "starting_structure": "a measured one from the Crystallography Open Database"}, "ground_state": {"method": "r²SCAN", "program": "dft", "energy_above_hull_meV_per_atom": 17, "magnetic_order": "none"}, "notes_on_the_results": {"notes": ["The same calculation in plain r²SCAN gives 573.29 eV. Part of that difference is the core's own, and alike in all of the element's crystals.", "The remaining notes are on the crystal's structure and ground state.", "The crystal lies 17 meV per atom above another structure of this formula, one from the Materials Project in space group I4/m too, with much the same sites but 8% larger in volume."]}, "run_times": {"this_property": ["HSE06 single point (9 atoms, 135 k-points): 3.3 min on 16 vCPUs (Intel Xeon).", "HSE06 ΔSCF core-level binding energy from a ground state and a spin-polarised core-hole run (27 atoms, 45 k-points): 18 min on 32 vCPUs (AMD EPYC).", "r²SCAN single point (9 atoms, 135 k-points): 10 s on 4 vCPUs (Intel Xeon).", "r²SCAN ΔSCF core-level binding energy from a ground state and a spin-polarised core-hole run (27 atoms, 45 k-points): 2.6 min on 16 vCPUs (Intel Xeon).", "Together these used 11 vCPU-hours."]}}